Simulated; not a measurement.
{"formula": "Na2In2GeS6", "space_group": "Cc", "property": "relaxed structure and ground state", "method": {"name": "rev-vdW-DF2", "program": "VASP 6.6.1", "in_general": "The crystal is relaxed with density functional theory in VASP, a plane-wave PAW code, using rev-vdW-DF2, a nonlocal van der Waals functional, with spin. DFT starts from a learned potential's guess (PET-MAD or PET-OMat) where that lies near the starting structure, and from the starting structure too where the guess goes far. A few collinear magnetic orders are tried wherever a moment survives, and the relaxation keeps the starting symmetry unless such an order lowers it. All this is at 0 K, for perfectly ordered crystals, without zero-point energy, spin–orbit coupling or a Hubbard U. VASP gives the energies, forces and stresses, and our own optimiser moves the atoms and the cell, with the stress corrected for the finite cutoff."}, "values": {"volume_Å3_per_atom": 25.4, "density_g_per_cm3": 3.21, "formation_energy_eV_per_atom": -0.782, "band_gap_eV": 2.11, "least_direct_gap_eV": 2.11, "magnetic_order": "none"}, "structure": {"cell": {"a": 12.224, "b": 7.817, "c": 12.373, "beta": 109.06}, "sites": [["Na", "4a", 0, 0.0754, 0], ["Na", "4a", 0.2195, 0.301, 0.67], ["In", "4a", 0.0391, 0.4182, 0.3135], ["In", "4a", 0.3534, 0.0636, 0.0078], ["Ge", "4a", 0.2923, 0.2245, 0.2539], ["S", "4a", 0.0197, 0.2761, 0.4843], ["S", "4a", 0.2138, 0.0016, 0.8103], ["S", "4a", 0.2161, 0.253, 0.065], ["S", "4a", 0.2512, 0.4569, 0.3409], ["S", "4a", 0.416, 0.1985, 0.6266], ["S", "4a", 0.4849, 0.2303, 0.3017]], "relaxed_in": "rev-vdW-DF2", "starting_structure": "a measured one from the Crystallography Open Database", "before_relaxation": {"space_group": "Cc", "cell": {"a": 12.165, "b": 7.821, "c": 12.236, "beta": 108.66}, "sites": [["Na", "4a", 0, 0.0716, 0], ["Na", "4a", 0.2191, 0.316, 0.6571], ["In", "4a", 0.0347, 0.4207, 0.3075], ["In", "4a", 0.3517, 0.0651, 0.0025], ["Ge", "4a", 0.2895, 0.2224, 0.2519], ["S", "4a", 0.0154, 0.2778, 0.4767], ["S", "4a", 0.2127, 0.0024, 0.807], ["S", "4a", 0.2176, 0.2513, 0.0634], ["S", "4a", 0.2451, 0.4546, 0.3344], ["S", "4a", 0.4148, 0.1922, 0.6213], ["S", "4a", 0.4804, 0.2276, 0.3013]]}}, "measured": ["Measured at an unlisted temperature: a = 12.165 Å, b = 7.821 Å, c = 12.236 Å and β = 108.66° (Yohannan and Vidyasagar, Journal of Solid State Chemistry, 2016; COD 1561503). The relaxed volume is 1.3% larger. In the measured cell, the relaxed fractional coordinates put every atom within 0.17 Å of its measured place."], "notes_on_the_results": {"notes": ["Relaxed Na₂In₂GeS₆: space group Cc, 22 atoms in the primitive cell, 25.40 Å³ per atom, 3.21 g/cm³", "Neighbours: Na1 has 5 S at 2.77 to 3.05 Å [distorted NaS₅ trigonal bipyramid]. Na2 has 4 S at 2.75 to 2.93 Å [NaS₄, with angles of 94 to 123°]. In1 and In2 have 4 S at 2.47 to 2.53 Å [InS₄ tetrahedron, angles 95 to 117°]. Ge has 4 S (3 at 2.23 and 1 at 2.25 Å) [GeS₄ tetrahedron, angles 104 to 117°]. S1 and S5 have 2 In at 2.47 to 2.49 Å (101 to 103° apart) and 2 Na at 2.75 to 2.77 Å. S2, S3 and S6 have 1 Ge at 2.23 Å, 1 In at 2.51 to 2.53 Å (Ge–S–In 98 to 103°) and 1 Na at 2.84 to 2.93 Å. S4 has 1 Ge at 2.25 Å, 1 In at 2.52 Å and 2 Na at 2.77 and 3.05 Å. The shortest In–Ge distance is 3.59 Å, Na–Ge 3.62 Å, In–In 3.81 Å and Na–In 3.92 Å.", "DFT ends in this structure both from the starting structure and from a learned potential's guess.", "Formation energy: −0.782 eV per atom, from bcc Na (space group Im-3m), tetragonal In (space group I4/mmm), Ge (space group Fd-3m) and orthorhombic S₈ (space group Fddd).", "Magnetism: no moments survive from a start with parallel spins.", "Band gap (rev-vdW-DF2): 2.11 eV, direct, at Γ. The valence bands are as high at a point near k = (0, 0.16, 0), to within 0.01 eV. Here k is in the reciprocal axes of the conventional cell."]}, "run_times": {"this_calculation": ["The learned potential PET-MAD, first guess at the structure, which DFT may not use (22 atoms): 15 s on 4 vCPUs (AMD EPYC).", "VASP, rev-vdW-DF2 single point, 3 runs (22 atoms): from 1.8 min (15 k-points, spin-polarised, light settings) to 3.9 min (48 k-points) on 32 vCPUs, summing to 8.2 min.", "The learned potential PET-OMat, finite-difference Hessian to precondition DFT's relaxation, 2 runs (22 atoms): 9 to 12 s each on 4 vCPUs (AMD EPYC).", "VASP, rev-vdW-DF2 relaxation, 2 runs (22 atoms): 5.3 min (15 k-points, 4 steps) and 31 min (9 k-points, 5 steps) on 32 vCPUs.", "VASP, rev-vdW-DF2 single point with band energies (22 atoms, 24 k-points, bands at 86 k-points): 10 min on 32 vCPUs (AMD EPYC).", "Together these used 29 vCPU-hours."]}}